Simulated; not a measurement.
{"formula": "NiPS3", "space_group": "R-3", "property": "lattice thermal conductivity", "of": {"temperature_K": 600}, "method": {"name": "the phonons' Boltzmann equation with three-phonon, four-phonon and isotope scattering but none by spins, and wave-like tunnelling between branches, on forces from r²SCAN+rVV10", "program": "The DFT code, phono3py 4.13 and FourPhonon 1.3, with our own scripts for the force constants", "known_error": "In our test of r²SCAN+rVV10 near 300 K on 14 crystals of layers or chains, and none of molecules, it was typically a factor of 1.4 from the measured value, and mostly too high. None of those was a metal or a magnet, or held hydrogen."}, "notes": ["The crystal is taken as perfectly ordered, and any mixing of its elements on one kind of site, as in a solid solution, would usually lower the conductivity, and greatly if their masses differ widely.", "The conductivity is a mean over directions, for the perfect lattice as it is at 0 K, whether or not that survives to this temperature.", "The force constants were fitted to the forces in 70 randomly displaced supercells, with Born charges found by perturbation theory with PBEsol+U, on the crystal as relaxed in that, with a U of 6.2 eV on Ni.", "Across weak bonds the value is the least sure: in three layered crystals, other random supercells moved it by 11 to 24%, and the ratio of the best direction to the worst by up to 37%.", "The strongest bonds set the cubic forces' share, which says little of a loosely held atom.", "The carriers' medians are weighted by the heat that each mode carries, and that of the free path needn't be the product of the other two. These medians follow whichever modes still carry the heat, so more scattering can raise them.", "The carriers' speed along a direction is only its part that way, and the figures that name no direction are of the mean.", "Branches are counted from the lowest at each wavevector.", "The phonons' mesh has 1,089 wavevectors, and a listed mode's share of the heat is that of all its equivalent wavevectors together. The modes nearest Γ also stand for the longer waves that the mesh misses, so their shares, and those of the lowest frequencies, depend on the mesh.", "Tunnelling between branches is in the conductivity, and is left out of the shares of the heat and of the medians.", "The heat capacity and the diffusivity too are the vibrations' alone.", "Wavevectors q are in the reciprocal axes of the conventional cell.", "The remaining notes are on the crystal's structure and ground state.", "Without a U, the gap in r²SCAN+rVV10 of a compound with moments on an open d shell can be several times too narrow.", "r²SCAN+rVV10 can choose the wrong magnetic order, or give one to a crystal that really has none."], "structure": {"cell": {"a": 5.807, "c": 19.025}, "sites": [["Ni", "6c", 0, 0, 0.1666], ["P", "6c", 0, 0, 0.4431], ["S", "18f", 0.0001, 0.3424, 0.4198]], "relaxed_in": "r²SCAN+rVV10", "starting_structure": "a calculated one from the Open Quantum Materials Database"}, "values": {"conductivity_W_per_m_K": 4.2, "conductivity_by_axis_W_per_m_K": {"a": 5.9, "b": 5.9, "c": 0.93}, "isotopically_pure_conductivity_W_per_m_K": 4.3, "conductivity_in_100_nm_grains_W_per_m_K": 3.2, "conductivity_by_axis_within_one_100_nm_grain_W_per_m_K": {"a": 4.4, "b": 4.4, "c": 0.6}, "frequency_below_which_heat_is_carried_in_100_nm_grains_cm-1": {"50%": 70, "90%": 127}, "percent_of_heat_by_the_lowest_three_branches_in_100_nm_grains": 84, "lattice_thermal_diffusivity_mm2_per_s": 2.0, "isochoric_heat_capacity_MJ_per_m3_K": 2.14, "heat_carriers": {"median_free_path_nm": 25, "median_speed_km_per_s": 3.6, "median_lifetime_ps": 6.2, "percent_of_heat_capacity_that_carries_half_the_heat": 1.2}, "heat_carriers_along_the_best_direction": {"median_speed_km_per_s": 3.2, "median_lifetime_ps": 5.4, "percent_of_heat_capacity_that_carries_half_the_heat": 0.71}, "heat_carriers_along_the_worst_direction": {"median_speed_km_per_s": 2.2, "median_lifetime_ps": 22, "percent_of_heat_capacity_that_carries_half_the_heat": 0.09}, "frequency_below_which_heat_is_carried_cm-1": {"50%": 64, "90%": 123}, "percent_of_heat_by_frequency_cm-1": {"0 to 40": 19, "40 to 60": 30, "60 to 80": 19, "80 to 100": 11, "100 to 120": 11, "120 to 140": 5, "140 to 160": 1, "over 160": 4}, "percent_of_heat_by_branch": {"1": 23, "2": 28, "3": 37, "4": 4, "5": 2, "6": 0, "7 to 30": 5}, "modes_that_carry_the_most_heat": [{"branch": 3, "at": "q = (1/11, 0, 0)", "equivalent_wavevectors": 6, "frequency_cm-1": 41, "speed_km_per_s": 6.7, "lifetime_ps": 18, "percent_of_heat": 4.6}, {"branch": 3, "at": "q = (1/11, 0, 1/3)", "equivalent_wavevectors": 6, "frequency_cm-1": 42, "speed_km_per_s": 6.5, "lifetime_ps": 15, "percent_of_heat": 3.1}, {"branch": 3, "at": "q = (0, 1/11, 1/3)", "equivalent_wavevectors": 6, "frequency_cm-1": 42, "speed_km_per_s": 6.5, "lifetime_ps": 15, "percent_of_heat": 3.1}, {"branch": 2, "at": "q = (1/11, 0, 0)", "equivalent_wavevectors": 6, "frequency_cm-1": 25, "speed_km_per_s": 4.2, "lifetime_ps": 22, "percent_of_heat": 2.1}, {"branch": 3, "at": "q = (1/11, 0, 2/3)", "equivalent_wavevectors": 6, "frequency_cm-1": 44, "speed_km_per_s": 5.7, "lifetime_ps": 12, "percent_of_heat": 1.6}, {"branch": 3, "at": "q = (0, 1/11, 2/3)", "equivalent_wavevectors": 6, "frequency_cm-1": 44, "speed_km_per_s": 5.7, "lifetime_ps": 12, "percent_of_heat": 1.6}, {"branch": 2, "at": "q = (0, 1/11, 1/3)", "equivalent_wavevectors": 6, "frequency_cm-1": 27, "speed_km_per_s": 4.0, "lifetime_ps": 20, "percent_of_heat": 1.6}, {"branch": 2, "at": "q = (1/11, 0, 1/3)", "equivalent_wavevectors": 6, "frequency_cm-1": 26, "speed_km_per_s": 4.0, "lifetime_ps": 18, "percent_of_heat": 1.5}], "heat_capacity_weighted_anharmonic_linewidth_percent_of_frequency": 2.7, "cubic_forces_at_classical_thermal_displacements_percent_of_harmonic": 22, "four_phonon_percent_of_heat_carrying_phonons_scattering": 9, "tunnelling_percent_of_conductivity": 5}, "ground_state": {"method": "r²SCAN+rVV10", "program": "dft", "energy_above_hull_meV_per_atom": 0, "magnetic_order": "antiferromagnetic"}, "notes_on_the_results": {"notes": ["The forces are those of the antiferromagnetic state that was calculated, at 0 K. Its spins then have less symmetry than the crystal, so the fit averages the force constants over their domains, and misses the harmonic forces by 1.3%. Heat that the spins carry is left out, and so is their scattering of phonons. That scattering would lower the lattice's part, above all where the spins are disordered. In our test at 300 K, MnF₂, MnO and MnTe, and NiO and Fe₂O₃ with a U, came out at 0.7 to 1.4 times their measured conductivities, but Cr₂O₃ at 3.4 times.", "The conductivity would be 11% higher without four-phonon scattering, and 5% lower in the relaxation-time approximation.", "Our own correction for the longest sound waves, which phono3py's mesh samples poorly, gives 9% of the conductivity.", "The grains' walls are taken to scatter every phonon. The conductivity in grains includes 0.21 W/(m K) of tunnelling, which was calculated again with the walls' scattering added to the modes' widths. The values by axis within one grain include tunnelling.", "Tunnelling isn't calculated again for the mean values without four-phonon scattering and with one isotope of each element, but is held at 0.21 W/(m K).", "By the fitted force constants, the lowest optical mode at Γ is 118 cm⁻¹, with 80% of its kinetic energy on Ni and 20% on S; and the lowest mode of the waves that double the cell, at q = (0, 0, 3/2), is 26 cm⁻¹, moving the atoms mostly perpendicular to c, with 50% of its kinetic energy on S, 33% on Ni and 16% on P. Under 40 cm⁻¹ the fit can be off by tens of cm⁻¹, and can hide a weak instability. A mode can be low because its atoms are heavy, so these shares needn't show which atom is held most loosely.", "A separate calculation of its harmonic spectrum, by frozen waves, found no imaginary mode at its own wavevectors."]}, "run_times": {"this_property": ["Drawing of randomly displaced supercells: 2 s on 4 vCPUs (AMD EPYC).", "r²SCAN+rVV10 single point, 74 runs (spin-polarised): from 23 s (60 atoms, 6 k-points) to 2.7 min (100 atoms, 2×2×2 k-mesh) on 16 vCPUs (Intel Xeon), summing to 78 min.", "PBEsol+U single point (20 atoms, 30 k-points, spin-polarised): 21 s on 4 vCPUs (Intel Xeon).", "PBEsol+U relaxation, 2 runs (20 atoms, spin-polarised): 32 s (30 k-points, 8 steps) and 36 s (120 k-points, 2 steps) on 16 vCPUs (Intel Xeon).", "PBEsol+U single point with band energies, 3 runs (20 atoms, 120 k-points, spin-polarised): from 21 s (bands at 46 k-points) to 53 s (bands at 78 k-points) on 16 vCPUs (Intel Xeon), summing to 95 s.", "PBEsol+U DFPT permittivity and Born charges with their ground state (20 atoms, 40 k-points, further k-points of its own for the field's response, spin-polarised): 1.9 min on 16 vCPUs (Intel Xeon).", "phono3py and FourPhonon, phonon Boltzmann transport with three-phonon scattering and randomly sampled four-phonon processes, after a fit of force constants to given forces (10 atoms, 1,089 three-phonon q-points): 3.2 min on 16 vCPUs (AMD EPYC).", "Together these used 23 vCPU-hours."]}}